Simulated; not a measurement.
{"formula": "ZrCoSn", "space_group": "P-62m", "property": "magnetic moments under pressure", "method": {"name": "r²SCAN, from cells of slightly less and more volume with the shape and atoms relaxed, at 0 K", "program": "dft", "known_error": "In our tests of r²SCAN on three strongly magnetic metals, the net moment's fall with pressure was within 12% of the measured one in two of them, but three times too small in YFe₂, and in 29 crystals whose d ln m/d ln V was 1 or more, another meta-GGA found no magnetic order in half, and typically differed by a factor of two in the rest."}, "notes": ["The values leave out spin–orbit coupling.", "The remaining notes are on the crystal's structure and ground state.", "r²SCAN puts the magnetic metals Cr, Fe and Co too low in energy beside many of their compounds, so one that has been made can seem unstable, most of all where that element is among its competing phases.", "r²SCAN can give a metal moments that are too large, or that the real one lacks, and can choose the wrong order."], "structure": {"cell": {"a": 7.137, "c": 3.598}, "sites": [["Zr", "3f", 0.3945, 0, 0], ["Co", "1a", 0, 0, 0], ["Co", "2d", "1/3", "2/3", 0.5], ["Sn", "3g", 0.736, 0, 0.5]], "relaxed_in": "r²SCAN", "starting_structure": "a measured one from the Crystallography Open Database"}, "values": {"log_moment_slope_with_log_volume": 1.67, "hydrostatic_bulk_modulus_GPa": 140}, "ground_state": {"method": "r²SCAN", "program": "dft", "energy_above_hull_meV_per_atom": 20, "magnetic_order": "antiferromagnetic"}, "notes_on_the_results": {"notes": ["With 2% less and more volume (steps of 0.02 in ln V), and the shape and atoms relaxed, in the same magnetic order, the pressure changes by +2.93 and −2.67 GPa, which is a bulk modulus of 140 GPa. Each 1% of volume changes a by 0.30% and c by 0.41%.", "The integral of the spin density's size, which is 0.37 μB per atom, changes by −3.32% when squeezed and by +3.36% when stretched, so d ln m/d ln V is 1.67."]}, "run_times": {"this_property": ["r²SCAN relaxation in a fixed cell, 7 runs (9 atoms, 686 k-points, spin-polarised): from 28 s to 44 s (both of those: 2 steps) on 16 vCPUs (AMD EPYC), summing to 3.9 min."]}}